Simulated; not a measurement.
{"formula": "Dy3NSe3", "space_group": "Pnma", "property": "Bader charges", "method": {"name": "r²SCAN, with Bader's analysis of the density", "program": "our DFT code", "known_error": "In our tests on ten compounds of lanthanides with 4f in the core, our DFT code's charge on the lanthanide was 0.03 to 0.08 e higher than VASP's, and no other element's differed by more."}, "notes": ["Sites are numbered by element in the order of the structure's list, and are given only where an element's atoms differ by 0.05 e or more.", "A Bader charge is not an oxidation state: in a salt it's usually smaller, and in an alloy it also counts how the atoms share the space.", "Our own script averages the atoms' charges, and gives any maximum of the density on a bond between two like atoms of a non-metal or metalloid to those atoms.", "The remaining notes are on the crystal's structure and ground state.", "A real form can lie above another if it is made at high pressure or temperature. DFT can also misrank two forms, as r²SCAN puts rutile above anatase, and hcp Co above bcc.", "Dy is calculated as trivalent, with its 4f electrons held in the core, so their moment and levels are left out. Its PAW file is pslibrary's, regenerated with an added f projector that was set by agreement with VASP.", "The gap in r²SCAN is typically 20 to 30% too narrow, by our tests."], "caution": "The crystal's structure or ground state is in some doubt; see the notes after the results.", "structure": {"cell": {"a": 12.515, "b": 3.93, "c": 13.151}, "sites": [["Dy", "4c", 0.0449, 0.25, 0.1496], ["Dy", "4c", 0.0602, 0.25, 0.6337], ["Dy", "4c", 0.2008, 0.25, 0.8566], ["N", "4c", 0.0336, 0.25, 0.7967], ["Se", "4c", 0.0981, 0.25, 0.3988], ["Se", "4c", 0.2777, 0.25, 0.1868], ["Se", "4c", 0.3711, 0.25, 0.4927]], "relaxed_in": "r²SCAN", "starting_structure": "a calculated one from the Materials Project"}, "values": {"mean_charges_e": {"Dy": 1.91, "N": -1.77, "Se": -1.32}, "charges_of_unlike_sites_e": {"Dy1": 1.95, "Dy2": 1.88, "Dy3": 1.89, "Se1": -1.36, "Se2": -1.32, "Se3": -1.27}, "mean_basin_volumes_Å3": {"Dy": 16.2, "N": 15.9, "Se": 32.4}}, "ground_state": {"method": "r²SCAN", "program": "our DFT code", "energy_above_hull_meV_per_atom": 12, "magnetic_order_without_4f_moments": "none"}, "notes_on_the_results": {"notes": ["The remaining notes are on the crystal's structure and ground state.", "The crystal lies 12 meV per atom above another structure of this formula, one built by analogy with a form of Ho₃NSe₃, in space group C2/c."]}, "run_times": {"this_property": ["Our DFT code, r²SCAN single point with Bader charges (28 atoms, 56 k-points): 24 s on 16 vCPUs (AMD EPYC)."]}}